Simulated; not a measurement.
{"formula": "MnNi14Sb", "space_group": "P4/mmm", "property": "magnetic ground state among collinear orders", "method": {"name": "r²SCAN", "program": "dft", "known_error": "On metals of V to Ni other than oxides and halides in our tests, it told rightly whether a magnet has a net moment or is an antiferromagnet in 82 of 96, made strong magnets' net moments 14% too large on average, and gave moments to 13 of 22 that have no magnetic order. Its competing phases and elements may have used any of our builds. Put on one zero, their energies agreed within 0.13 meV per atom in nine of ten, but about one magnetic run in fifty ended in another state."}, "notes": ["The moments are spins alone, and a site's is that within a sphere whose radius is about 0.4 of its atom's shortest bond.", "A label such as Ni1 counts that element's sites, in the structure's order.", "The values with spin–orbit coupling rest on a further run, with no atom moved and the spins started along c. All the others leave it out.", "Moments that are too large can reverse the polarisation's sign, as they do in iron.", "In our tests r²SCAN made most magnetic metals' net moments too large, a few by over half. A weak moment can be several times too large, and even a large one may not be real."], "caution": "Some of these results are doubtful; see the notes after them.", "structure": {"cell": {"a": 5.031, "c": 7.102}, "sites": [["Mn", "1a", 0, 0, 0], ["Ni", "1b", 0, 0, 0.5], ["Ni", "1d", 0.5, 0.5, 0.5], ["Ni", "2e", 0, 0.5, 0.5], ["Ni", "2f", 0, 0.5, 0], ["Ni", "8r", 0.2465, 0.2465, 0.2619], ["Sb", "1c", 0.5, 0.5, 0]], "relaxed_in": "r²SCAN", "starting_structure": "a calculated one from the Alexandria database"}, "values": {"magnetic_order": "ferromagnetic", "kind_of_order_is_decided_in_this_method": true, "net_moment_μB_per_formula_unit": 12.21, "magnetisation_T": 0.79, "site_moments_μB": {"Mn": 3.64, "Ni1": 0.77, "Ni2": 0.83, "Ni3": 0.82, "Ni4": 0.42, "Ni5": 0.66}, "spin_polarisation_at_fermi_level_percent": -72, "with_spin_orbit": {"sizes_of_spin_moments_μB": {"Mn": 3.63, "Ni": {"from": 0.38, "to": 0.77}}, "net_spin_moment_μB_per_formula_unit": 11.59}, "without_it_on_the_same_k_points": {"sizes_of_spin_moments_μB": {"Mn": 3.64, "Ni": {"from": 0.38, "to": 0.77}}, "net_spin_moment_μB_per_formula_unit": 11.62}, "list_of_orders": [{"order": "parallel spins", "energy_meV_per_magnetic_atom": 0}, {"order": "spins opposed in none of the Mn–Mn pairs at 5.03 Å and half of the other Mn–Mn pairs at 7.10 Å", "energy_meV_per_magnetic_atom": 21}, {"order": "parallel spins on Mn with Ni1, Ni2, Ni3 and Ni5 opposed", "energy_meV_per_magnetic_atom": 33}, {"order": "spins opposed in all of the Mn–Mn pairs at 5.03 Å and none of the other Mn–Mn pairs at 7.10 Å", "energy_meV_per_magnetic_atom": 65}]}, "ground_state": {"method": "r²SCAN", "program": "dft", "energy_above_hull_meV_per_atom": 42}, "notes_on_the_results": {"notes": ["By their coarse meshes of k-points, the list's energies can be several meV off.", "The polarisation is averaged over about 0.1 eV, and is negative since it favours the minority spin.", "This is the lowest state found from eight collinear starts. The list's distances and energies, per magnetic atom, are from rougher runs with fewer k-points, on the structure relaxed from parallel spins. With the two compared states relaxed and with the full k-points, the best other state of short period (spins opposed in none of the Mn–Mn pairs at 5.03 Å and all of other Mn–Mn at 7.10 Å) lies 37 meV per magnetic atom higher. An order that turns over less often, as with two layers up and two down, or unevenly, as with one spin in four, lies closer to parallel spins, at +21 meV per magnetic atom in the rougher runs, but isn't counted as the best other state. The list leaves out further states, from +39 up. The atoms that count as magnetic here are all of the Mn and 6/7 of the Ni."]}}